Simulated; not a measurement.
{"formula": "TlIn2GaSe4", "space_group": "I222", "property": "Bader charges", "method": {"name": "r²SCAN+rVV10, with Bader's analysis of the density", "program": "our DFT code", "known_error": "In our tests on over 100 crystals, our DFT code's and VASP's mean charges of an element differed by 0.01 e in the median, and by about 0.3 e at most, in perchlorates, where our DFT code's match a calculation with all the electrons."}, "notes": ["Sites are numbered by element in the order of the structure's list, and are given only where an element's atoms differ by 0.05 e or more.", "A Bader charge is not an oxidation state: in a salt it's usually smaller, and in an alloy it also counts how the atoms share the space.", "Our own script averages the atoms' charges, and gives any maximum of the density on a bond between two like atoms of a non-metal or metalloid to those atoms.", "The values leave out spin–orbit coupling.", "The remaining notes are on the crystal's structure and ground state.", "The ground state's two gaps alone don't show whether spin–orbit coupling has inverted the bands.", "With spin–orbit coupling a gap in r²SCAN+rVV10 is usually too narrow, unless the bands are inverted, so it needn't be nearer the real one than the gap without."], "caution": "The crystal's structure or ground state is in some doubt; see the notes after the results.", "values": {"mean_charges_e": {"Tl": 0.55, "In": 0.89, "Ga": 1.06, "Se": -0.85}, "charges_of_unlike_sites_e": {"In1": 0.65, "In2": 1.13}, "mean_basin_volumes_Å3": {"Tl": 27.3, "In": 22.7, "Ga": 14.1, "Se": 31.6}}, "structure": {"cell": {"a": 6.612, "b": 8.01, "c": 8.045}, "sites": [["Tl", "2a", 0, 0, 0], ["In", "2b", 0.5, 0, 0], ["In", "2d", 0, 0.5, 0], ["Ga", "2c", 0, 0, 0.5], ["Se", "8k", 0.2303, 0.1686, 0.667]], "relaxed_in": "r²SCAN+rVV10", "starting_structure": "a calculated one from the Materials Project"}, "ground_state": {"method": "r²SCAN+rVV10", "program": "our DFT code", "energy_above_hull_meV_per_atom": 49, "magnetic_order": "none"}, "notes_on_the_results": {"notes": ["The remaining notes are on the crystal's structure and ground state.", "In r²SCAN+rVV10, a gap as narrow as this crystal's is often half the real one, or less."]}, "run_times": {"this_property": ["Our DFT code, r²SCAN+rVV10 single point with Bader charges (8 atoms, 192 k-points): 45 s on 4 vCPUs (Intel Xeon)."]}}